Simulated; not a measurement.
{"series": "Capture at the (+1/0) level of Ge on an anion's site, in several hosts", "what_changes": "the host", "about": "These values are gathered from the members' own records, and the series may have further members that aren't given here. A pair of members is compared in the methods that have both. The methods disagree on it if two put it in opposite orders, each by more than any stated margin, and it's otherwise too close to tell if one is within that margin. Signs are counted likewise. A percentage is null where the mean size is within the margin. Agreement between methods doesn't show that they're right.", "quantities": [{"quantity": "the level above the valence band, in eV", "methods_and_checks": ["DFT, in supercells of 120 to 224 sites, with the screened hybrid HSE06, r²SCAN with 1/ε∞ of exact exchange (DD-r²SCAN), the middle-range hybrid HISS and plain r²SCAN. Each has its own band edges and its own curves, along the line between the two charges' minima. A small v is a vacancy. HSE06's levels passed their lab check, missing 55 measured ones, mostly in Si, Ge and GaN, by 0.13 eV on average (10% of the gap), while HISS's and r²SCAN's failed it. HSE06's differences within a host missed by 0.14 eV, nearly their own mean size, its only three in oxides were about 0.4 eV too shallow, and no gate oxide or silicon nitride was checked."], "members": [{"member": "Ge_N in wurtzite GaN", "HSE06": 1.33, "DD-r²SCAN": 1.53, "HISS": 1.63}, {"member": "Ge_N in wurtzite AlN", "note": "Its own record has further notes.", "HSE06": 2.31, "DD-r²SCAN": 2.81, "HISS": 2.74, "r²SCAN": 1.78}, {"member": "Ge_N in β-Si₃N₄", "note": "It lies on site 1 of N's 2 kinds (3 Si at a mean 1.73 Å in the crystal). 0 is never the stable charge. Its own record has further notes.", "HSE06": 3.45, "DD-r²SCAN": 3.93, "HISS": 3.96, "r²SCAN": 2.75}]}, {"quantity": "the mean of the two charges' relaxation energies, in eV", "methods_and_checks": ["DFT, in supercells of 120 to 224 sites, with the screened hybrid HSE06, r²SCAN with 1/ε∞ of exact exchange (DD-r²SCAN), the middle-range hybrid HISS and plain r²SCAN. Each has its own band edges and its own curves, along the line between the two charges' minima. A small v is a vacancy. These missed their lab check: 20 in HSE06, mostly in GaN, were too large by 0.17 eV on average (53% of their mean), as an offset and not a factor, though changes within a host were good to 28%."], "members": [{"member": "Ge_N in wurtzite GaN", "DD-r²SCAN": 0.55, "HISS": 0.6, "r²SCAN": 0.48}, {"member": "Ge_N in wurtzite AlN", "note": "Its own record has further notes.", "HSE06": 0.78, "DD-r²SCAN": 0.82, "HISS": 0.84, "r²SCAN": 0.75}, {"member": "Ge_N in β-Si₃N₄", "note": "It lies on site 1 of N's 2 kinds (3 Si at a mean 1.73 Å in the crystal). 0 is never the stable charge. Its own record has further notes.", "HSE06": 1.2, "DD-r²SCAN": 1.28, "HISS": 1.31}]}, {"quantity": "the classical barrier to capturing an electron, in eV, where the level is in the gap and the curves give one under 2.5", "methods_and_checks": ["DFT, in supercells of 120 to 224 sites, with the screened hybrid HSE06, r²SCAN with 1/ε∞ of exact exchange (DD-r²SCAN), the middle-range hybrid HISS and plain r²SCAN. Each has its own band edges and its own curves, along the line between the two charges' minima. A small v is a vacancy. These missed their lab check: half of 16 in HSE06 were 0.12 to 2.3 eV where the measured activation energy is under 0.09, so a high one doesn't show that the real capture is slow."], "members": [{"member": "Ge_N in wurtzite GaN", "note": "HSE06's, DD-r²SCAN's, HISS's and r²SCAN's rest on an extended curve."}, {"member": "Ge_N in wurtzite AlN", "note": "Its own record has further notes. HSE06's and r²SCAN's rest on an extended curve."}, {"member": "Ge_N in β-Si₃N₄", "note": "It lies on site 1 of N's 2 kinds (3 Si at a mean 1.73 Å in the crystal). 0 is never the stable charge. Its own record has further notes. HSE06's and r²SCAN's rest on an extended curve."}]}, {"quantity": "the classical barrier to capturing a hole, in eV, where the level is in the gap and the curves give one under 2.5", "methods_and_checks": ["DFT, in supercells of 120 to 224 sites, with the screened hybrid HSE06, r²SCAN with 1/ε∞ of exact exchange (DD-r²SCAN), the middle-range hybrid HISS and plain r²SCAN. Each has its own band edges and its own curves, along the line between the two charges' minima. A small v is a vacancy. These missed their lab check: half of 16 in HSE06 were 0.12 to 2.3 eV where the measured activation energy is under 0.09, so a high one doesn't show that the real capture is slow."], "members": [{"member": "Ge_N in wurtzite GaN", "note": "HSE06's, DD-r²SCAN's, HISS's and r²SCAN's rest on an extended curve."}, {"member": "Ge_N in wurtzite AlN", "note": "Its own record has further notes. HSE06's, DD-r²SCAN's, HISS's and r²SCAN's rest on an extended curve."}, {"member": "Ge_N in β-Si₃N₄", "note": "It lies on site 1 of N's 2 kinds (3 Si at a mean 1.73 Å in the crystal). 0 is never the stable charge. Its own record has further notes. HSE06's is not found, as the level stops moving."}]}]}